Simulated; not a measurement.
{"formula": "La3Pd2Sn4", "space_group": "C2/m", "property": "optical response and colour of a metal", "method": {"name": "r²SCAN", "program": "dft", "known_error": "In our tests on 21 metals, its reflectance near 633 nm missed the measured one by 4 percentage points in the median, but by 19 to 28 in copper, TiN and AuAl₂, and in an earlier test by 38 in VN."}, "notes": ["The spectrum is that of independent particles, without local fields or spin–orbit coupling. The free electrons' damping isn't calculated, but taken as 0.1 eV. The transitions between bands are smeared by 0.1 eV, and their lifetimes, which would smooth peaks and dips, are left out.", "A reflectance is a flat surface's at normal incidence, and the colour is that of its mirror reflection in daylight. They and ε are means over polarisations. The film is free-standing and has that mean ε, and the sunlight is AM1.5G. The sphere is far smaller than the wavelength, and a value for a range is a mean over photon energy.", "r²SCAN misplaces the f levels of La, so the transitions from or to them are unreliable.", "The lowest plasmon is taken as the first energy at which ε₁ rises through zero with an ε₂ under 2, or under 5 if that zero is sharp. The strongest peak of energy loss can lie far higher. Over 8 eV ε₁ often grazes zero, so the plasmon can be many eV wide, and another zero could have counted. Its energy hasn't been tested against measurement."], "values": {"unscreened_plasma_energy_of_free_electrons_eV": 2.47, "least_unscreened_plasma_energy_over_polarisations_eV": 2.16, "polarisation_of_plasmon_and_onset": "in the direction in which the crystal conducts best", "lowest_plasmon_eV": 12.21, "interband_onset_eV": null, "reflectance_percent": {"450 nm": 42, "550 nm": 43, "633 nm": 46, "650 nm": 47}, "permittivity_at_633_nm": {"ε1": 2.7, "ε2": 15}, "interband_ε2": {"0.5 eV": 41, "0.75 eV": 25, "1 eV": 30, "1.25 eV": 20, "1.5 eV": 19, "2 eV": 14, "3 eV": 11, "5 eV": 8.6}, "colour_CIELAB": {"L*": 72, "a*": 1, "b*": 1, "C*": 2}, "sunlight_absorbed_by_an_opaque_piece_percent": 51, "daylight_through_a_10_nm_film_percent": 32, "width_of_hyperbolic_range_eV": 0.0, "absorption_of_a_small_sphere_in_water_um2_per_um3": {"400 to 700 nm": 16, "700 to 1350 nm": 6.5}, "mean_interband_ε2_from_800_to_2500_nm": 26}, "structure": {"cell": {"a": 11.914, "b": 4.702, "c": 9.068, "beta": 103.67}, "sites": [["La", "2a", 0, 0, 0], ["La", "4i", 0.3394, 0, 0.3424], ["Pd", "4i", 0.4024, 0, 0.7248], ["Sn", "4i", 0.0629, 0, 0.3843], ["Sn", "4i", 0.2723, 0, 0.9199]], "relaxed_in": "r²SCAN", "starting_structure": "a calculated one from the Alexandria database"}, "ground_state": {"method": "r²SCAN", "program": "dft", "energy_above_hull_meV_per_atom": 19, "magnetic_order": "none"}, "notes_on_the_results": {"notes": ["The free electrons' plasma energy is 2.47 eV (2.9 at 7° from a, 2.2 along b and 2.2 nearly perpendicular to the ab plane). The plasmon is given for light polarised in the direction in which the crystal conducts best. That polarisation's ε₁ first rises through zero at 0.79 eV, but with an ε₂ of 17 that is too damped to count as a plasmon. The lowest zero that is sharp, or has little loss, is the plasmon at 12.21 eV.", "For light polarised in the direction in which the crystal conducts best, the ε₂ of the transitions between bands is already over 1 at 0.3 eV, the lowest energy that is looked at, so no onset is given. A clear window, in which it stays under 1 just above the plasmon, is looked for only where the plasmon lies under 5 eV.", "At 633 nm, by axis, ε is −0.56 + 17i at 17° from c, 3.5 + 13i at 31° from a and 5.3 + 15i along b. Depending on the polarisation, the reflectance runs from 42 to 51%, a contrast of 9 points.", "The absorption of a small sphere of it in water has no strong, clear peak between 0.5 and 5 eV, but rises to 60 μm² per μm³ by 5 eV. The sphere's plasmon needs ε₁ near −3.5 and a small ε₂.", "From 0.35 eV to 0.84 eV, ε₁ is negative for one polarisation and positive for another, and that is the widest of several such stretches. But to count as hyperbolic it has to be larger in size than ε₂ in both, and no such range is 0.05 eV wide. Within that stretch it comes nearest at 0.48 eV, where ε is −18 + 40i at 19° from a and 13 + 43i at 33° from c."]}, "run_times": {"this_property": ["r²SCAN single point with independent-particle optics (9 atoms, 240 k-points, 177 bands, k·p interpolation between the k-points): 3.5 min on 4 vCPUs (AMD EPYC)."]}}